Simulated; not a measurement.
{"formula": "ScAu7Zn5", "space_group": "Imm2", "property": "orbital make-up of the electronic states", "method": {"name": "r²SCAN, with Löwdin's projections of the states", "program": "our DFT code", "known_error": "In our tests on 61 crystals, our DFT code and VASP agreed within 0.05 eV on a centre and 1 point on a share nine times in ten, but another choice of orbitals often changes a share by 10 to 60% of itself, and typically moves a centre by 0.1 eV, or by 0.3 for an early metal's d and 0.7 for a metal's p."}, "notes": ["Our DFT code projects the states on free atoms' orbitals, made orthogonal by Löwdin's method, and our own script averages over energy, so counts and shares are approximate.", "A shell's centre is the mean energy of the middle 80% of its filled states, over all its element's atoms, and its marks are the means around their 10% and 90% points. Its count includes its share of the bonds, so a formally empty shell has one too.", "In our tests against measurement (in arXiv:1505.05245 and arXiv:2007.11150), r²SCAN put the d states of Zn and Cd 1.6 to 3.2 eV too high.", "Energies are from the Fermi level, and states are counted down to −12 eV, or −17 for Sc 3d and Zn 3d. A shell may have gaps between its marks, so its centre is a mean and needn't be a level. Weight in a distant band can pull a mark far out, and the centre too.", "Densities of states are of both spins, and are converged to about 5%, except beside narrow peaks and in dips. Those at the Fermi level are averaged over about 0.1 eV, so beside a steep edge they take in its tail.", "The d shell of Sc is wide enough to take in part of the neighbours' states, so its weight in the filled states and at the Fermi level can be too high.", "These states are calculated without spin–orbit coupling, which would split Au 5d."], "caution": "Some of these results are doubtful; see the notes after them.", "values": {"filled_shells": {"Sc 3d": {"electrons_per_atom": 1.9, "centre_eV": -2.48, "lower_mark_eV": -6.4, "upper_mark_eV": -0.2}, "Au 5d": {"electrons_per_atom": 9.8, "centre_eV": -4.85, "lower_mark_eV": -6.7, "upper_mark_eV": -3.3}, "Zn 3d": {"electrons_per_atom": 10.0, "centre_eV": -7.83, "lower_mark_eV": -8.4, "upper_mark_eV": -6.8}}, "states_at_the_fermi_level_per_eV_per_atom": 0.36, "mean_states_per_eV_per_atom_in_ranges_from_the_fermi_level": {"−1.5 to 0 eV": 0.29, "−0.3 to 0 eV": 0.35, "0 to 0.3 eV": 0.34, "0 to 1.5 eV": 0.38}, "shares_at_the_fermi_level_percent": {"Sc 3d": 23, "Au 5d": 10, "Zn 3d": 1, "the rest": 66}, "states_at_the_fermi_level_per_eV_per_atom_of_its_element": {"Sc 3d": 1.06, "Au 5d": 0.069, "Zn 3d": 0.007}}, "structure": {"cell": {"a": 5.265, "b": 9.203, "c": 8.988}, "sites": [["Sc", "2a", 0, 0, 0], ["Au", "2a", 0, 0, 0.3258], ["Au", "2a", 0, 0, 0.6627], ["Au", "2b", 0, 0.5, 0.2656], ["Au", "4d", 0, 0.324, 0.5187], ["Au", "4d", 0, 0.3236, 0.0031], ["Zn", "2b", 0, 0.5, 0.755], ["Zn", "8e", 0.2509, 0.2493, 0.7606]], "relaxed_in": "r²SCAN", "starting_structure": "a calculated one from the Alexandria database"}, "ground_state": {"method": "r²SCAN", "program": "our DFT code", "energy_above_hull_meV_per_atom": 57, "magnetic_order": "none"}, "notes_on_the_results": {"notes": ["Within 1.5 eV of the Fermi level the density of states, per eV and atom and averaged over about 0.1 eV, is highest (0.63) at the upper end of that range. Within 1.5 eV of the Fermi level it is lowest (0.24) at −0.90 eV.", "The rest of the states lies in shells that aren't named, such as most elements' outer s, or in no orbital, as between the atoms. At the Fermi level it is so large that the named shells are a poor description. Most metals' empty p shells aren't projected on, so their neighbours' counts and shares take in part of that weight."]}, "run_times": {"this_property": ["Our DFT code, r²SCAN single point with density of states (13 atoms, 8×8×8 k-mesh, 15×15×15 k-mesh for the density of states): 4.8 min on 16 vCPUs (Intel Xeon)."]}}